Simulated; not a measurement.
{"formula": "Sn5Te4S", "space_group": "R3m", "property": "lattice thermal conductivity", "of": {"temperature_K": 600}, "method": {"name": "the phonons' Boltzmann equation by relaxation times, with three-phonon and isotope scattering but none by electrons, and wave-like tunnelling between branches, on forces from r²SCAN+rVV10", "program": "The DFT code and phono3py 4.13, with our own scripts for the force constants", "known_error": "In our tests near 300 K, some in PBEsol, crystals that were too anharmonic for this method or had imaginary modes came out at 0.3 to 4 times the measured value."}, "notes": ["Te and S are ordered here on sites with like surroundings, over which a real sample may mix them at random. The conductivity is the ordered model's. Scattering by disorder is left out, so the disordered alloy's may be several times lower, above all where it mixes unlike masses.", "The values leave out spin–orbit coupling."], "caution": "Some of these results are doubtful; see the notes after them.", "structure": {"cell": {"a": 4.398, "c": 53.9}, "sites": [["Sn", "3a", 0, 0, 0], ["Sn", "3a", 0, 0, 0.1944], ["Sn", "3a", 0, 0, 0.3886], ["Sn", "3a", 0, 0, 0.5972], ["Sn", "3a", 0, 0, 0.7915], ["Te", "3a", 0, 0, 0.0882], ["Te", "3a", 0, 0, 0.2967], ["Te", "3a", 0, 0, 0.4911], ["Te", "3a", 0, 0, 0.8939], ["S", "3a", 0, 0, 0.6918]], "relaxed_in": "r²SCAN+rVV10", "starting_structure": "a calculated one, made by putting other elements into a structure from the Materials Project or the Crystallography Open Database and relaxing it with the learned potential PET-OMat"}, "values": {"conductivity_W_per_m_K": null}, "ground_state": {"method": "r²SCAN+rVV10", "program": "dft", "energy_above_hull_meV_per_atom": 29, "magnetic_order": "none"}, "notes_on_the_results": {"notes": ["The conductivity isn't settled, since the fitted force constants give imaginary phonons, among them one of 32i cm⁻¹ at Γ, moving the atoms mostly perpendicular to c, with 51% of its kinetic energy on Sn (21% on Sn1 and 20% on Sn3), 37% on Te (12% on Te2) and 12% on S, so the crystal may be unstable at 0 K in this method, though the error from the fit or the k-points can be as large in a soft mode.", "With the imaginary modes simply left out, phono3py gives 0.26 W/(m K) at 600 K, as a mean over directions, with principal values from 0.25 to 0.26. That is by relaxation times and tunnelling, and without four-phonon scattering. It may be far off, and counts as no value. In our test in DFT, five real crystals with modes of up to 110i cm⁻¹ came out at 0.3 to 1.9 times their measured conductivities.", "As calculated, the crystal has no gap, or one of under 0.1 eV. Heat that electrons carry, which is most of a good metal's, is left out, and so is their scattering of phonons. An element's sites are numbered in the order in which the structure lists them.", "Its harmonic spectrum, by frozen waves, isn't settled, since in the runs for the forces the crystal didn't keep the energy or the gap with which it relaxed. So its stability isn't known, and the same may have spoilt the numbers here.", "The remaining notes are on the crystal's structure and ground state.", "In r²SCAN+rVV10, a gap as narrow as this crystal's is often half the real one, or less."]}, "run_times": {"this_property": ["Drawing of randomly displaced supercells: 2 s on 4 vCPUs (AMD EPYC).", "r²SCAN+rVV10 single point, 83 runs: from 46 s (30 atoms, 32 k-points) to 8.1 min (50 atoms, 24 k-points) on 4 vCPUs, summing to 3.1 h.", "r²SCAN+rVV10 single point, 7 runs: from 3 s (30 atoms, 36 k-points) to 4 s (50 atoms, 32 k-points) on one H100 GPU, summing to 26 s.", "r²SCAN+rVV10 single point, 56 runs: from 16 s (30 atoms, 36 k-points) to 88 s (50 atoms, 24 k-points) on 16 vCPUs, summing to 33 min.", "phono3py, harmonic phonons, after a fit of force constants to given forces (10 atoms, 867 q-points): 46 s on 16 vCPUs (AMD EPYC).", "phono3py, phonon Boltzmann transport by relaxation times with three-phonon scattering, after a fit of force constants to given forces (10 atoms, 867 q-points): 1.8 min on 16 vCPUs (AMD EPYC).", "Together these used 22 vCPU-hours and 26 s of an H100."]}}